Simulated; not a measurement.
{"formula": "BaP4Te2", "space_group": "Pnma", "property": "point defect", "of": {"defect": "P vacancy", "site": ["P", "4c", 0.3785, 0.25, 0.1206]}, "method": {"name": "r²SCAN+rVV10 supercell at one k-point, searched from several starting structures in PBEsol, corrected for its size, and set against HSE06's band edges", "program": "VASP 6.6.1, with our DFT code for the band edges and the permittivity, and pydefect 0.10.1 for the correction"}, "notes": ["Charges from +3 to −1 were calculated, in a supercell of 56 atoms whose images lie 9.6 Å apart. There, at one mean-value k-point, away from Γ, VASP relaxed 21 defect structures with PBEsol, and then, with r²SCAN+rVV10, the best at each charge that the defect held. A relaxation stops, often at its first step in the second functional, once it is predicted to gain under 4 meV more in the first or 8 meV in the second, and that gain is counted. One that runs out of steps may have up to 50 meV left. The size correction (after Kumagai and Oba) uses a static permittivity of 12.2 to 19.5 by axis. Of three sites it is on the one that is lowest at a charge of +1, by 0.28 and 1.08 eV in PBEsol. Its other charges were started only there, and on another site its levels may differ.", "Only the nearest neighbours are listed, so longer bonds may be left out.", "The remaining notes are on the crystal's structure and ground state.", "The gap in r²SCAN+rVV10 is typically 20 to 30% too narrow, by our tests."], "caution": "Some of these results are doubtful; see the notes after them.", "values": {"host_band_gap_eV": 1.7, "stable_charges": [1, -1], "further_charges_may_be_stable": true, "transition_levels": [{"charges": "+1/-1", "above_valence_band_eV": 1.02, "below_conduction_band_eV": 0.68}], "formation_energy_with_fermi_level_at_valence_band_top_eV": {"+3": 1.1, "+2": 1.04, "+1": 0.38, "0": 1.46, "-1": 2.42}, "formation_energy_with_fermi_level_in_mid_gap_eV": 1.23, "growth_for_these_energies": {"favours_the_defect": "most", "chemical_potentials_from_elements_at_0_K_eV": {"P": -0.05}, "in_equilibrium_with": ["solid BaTe₂ from the Materials Project"]}, "opposite_growth": {"chemical_potentials_from_elements_at_0_K_eV": {"P": 0.0}, "in_equilibrium_with": ["elemental P"], "adds_to_formation_energy_eV": 0.05}, "capture_of_a_carrier": {"charge_before": -1, "captures": "hole", "zero_phonon_line_eV": 0.97, "relaxation_energy_eV": 0.49, "mean_phonon_energy_meV": 13, "huang_rhys_factor": null, "classical_barrier_to_nonradiative_capture_eV": 0.11, "emission_peak_if_radiative_eV": 0.47, "emission_width_at_300_K_eV": 0.38}}, "structure": {"cell": {"a": 16.564, "b": 6.498, "c": 7.095}, "sites": [["Ba", "4c", 0.1621, 0.25, 0.1003], ["P", "4c", 0.0967, 0.25, 0.6659], ["P", "4c", 0.3785, 0.25, 0.1206], ["P", "8d", 0.0651, 0.0063, 0.4619], ["Te", "4c", 0.2473, 0.25, 0.5952], ["Te", "4c", 0.4373, 0.25, 0.4404]], "relaxed_in": "r²SCAN+rVV10", "starting_structure": "a measured one from the Crystallography Open Database"}, "ground_state": {"method": "r²SCAN+rVV10", "program": "our DFT code", "energy_above_hull_meV_per_atom": 0, "magnetic_order": "none"}, "notes_on_the_results": {"notes": ["Aligned by the mean electrostatic potential, HSE06's valence-band top lies 0.24 eV below r²SCAN+rVV10's, and its conduction-band bottom 0.16 eV above r²SCAN+rVV10's, whose gap is 1.30 eV with the supercell's settings. These values leave out spin–orbit coupling, which narrows the ground state's gap by 0.04 eV. Unless it is said below, a deep level stays put while those edges move, so its depth changes by that edge's shift.", "The level (+1/−1) takes more than one electron at once, but there the charge 0 lies 0.05 eV higher, so near that a negative U isn't shown.", "At a charge of +1, one Te atom nearby moves 2.0 Å, into the empty site, and then has 2 P at 2.50 Å. At a charge of −1, its 2 nearest P (at first 2.22 Å away) move by up to 0.1 Å outwards and 0.5 Å inwards, and its nearest Te (at first 2.47 Å away) moves about 0.5 Å inwards, and one P and one Te have formed a bond of 2.53 Å.", "At a charge of +3 it or the atoms near it can rearrange, but the best such structure that was found misses being stable by 0.72 eV where it comes nearest: one Te atom nearby moves 1.3 Å away from the site, and then has 1 P at 2.56 Å and 2 Te at 3.12 Å.", "At a charge of −1 the defect can capture a hole from the valence-band top, which frees 0.97 eV. The atoms then move, by 16.1 amu^½ Å in mass-weighted distance, and give 0.49 eV to phonons, so the emission peaks at 0.47 eV. Of that relaxation, 0.04 eV is the correction for the cell's size, mostly for the ions' polarisation beyond it. The motion and its forces are only those within the cell. By the forces that set off that motion, the phonons' mean energy is 13 meV, and so the Huang–Rhys factor is 37. That makes the band 0.19 eV wide at half its height in the cold, and 0.38 eV at 300 K. The two states' parabolas cross 0.11 eV up, which is the classical barrier to capture without light. Any error in HSE06's gap passes into these energies. This capture is at the level (0/−1), 0.97 eV above the valence-band top and 0.74 eV below the conduction-band bottom. That isn't among the levels above, since the state at a charge of 0 misses being stable by 0.05 eV where it comes nearest. In that state, with one unpaired electron and 70% of the atoms' spin on one P and one Te, one Te atom nearby moves 1.7 Å towards the site, and then has 2 P at 2.51 to 2.88 Å. Stiff modes rule the phonons' mean energy, and far softer ones the atoms' motion, so that Huang–Rhys factor can't be trusted. In our tests in GaN, this method's emission peaks were 0.15 to 0.9 eV too low.", "A separate search, for the crystal's doping limits, found this defect lower, with a formation energy at the valence-band top of 3.68 eV at a charge of −2 and 5.18 eV at −3, though perhaps on another site. So a stable charge or a level may be missing or wrong here."], "on_the_method": {"known_error": "This sort of defect wasn't checked systematically, but donors' levels deeper than 0.1 eV were 0.4 eV from measured ones on average, and anion vacancies' 0.6 eV; formation energies were 0.5 eV off for Schottky and Frenkel pairs, nearly all in halides, and a like calculation of neutral oxygen vacancies was 0.8 eV off."}}, "run_times": {"this_property": ["Our DFT code, r²SCAN single point (28 atoms, 18 k-points): 19 s on 4 vCPUs (AMD EPYC).", "Our DFT code, r²SCAN single point (28 atoms, 60 k-points): 16 s on 16 vCPUs (AMD EPYC).", "Our DFT code, r²SCAN single point with band energies, 3 runs (28 atoms, 18 k-points): from 12 s (bands at 11 k-points) to 20 s (bands at 37 k-points) on 16 vCPUs, summing to 47 s.", "Our DFT code, HSE06 single point with band energies (28 atoms, 18 k-points, bands at 3 k-points): 4.2 min on 32 vCPUs (Intel Xeon).", "Our DFT code, r²SCAN single point with band energies (28 atoms, 24 k-points, bands at 4 k-points): 15 s on 16 vCPUs (Intel Xeon).", "Our DFT code, r²SCAN DFPT Γ-point phonons, permittivity and Born charges with their ground state (28 atoms, 32 k-points, further k-points of its own for the field's response): 5.5 min on 16 vCPUs (Intel Xeon).", "pydefect, finite-size charge corrections, 24 runs: 2 to 4 s each on 4 vCPUs, summing to 58 s.", "Its runs, timed or not, include those on the perfect crystal, and any on an element, but not those behind its hull of competing phases."]}}